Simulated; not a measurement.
{"formula": "La3Ga2Al3", "space_group": "Cmcm", "property": "optical response and colour of a metal", "method": {"name": "r²SCAN", "program": "dft", "known_error": "In our tests on 21 metals, its reflectance near 633 nm missed the measured one by 4 percentage points in the median, but by 19 to 28 in copper, TiN and AuAl₂, and in an earlier test by 38 in VN."}, "notes": ["The spectrum is that of independent particles, without local fields or spin–orbit coupling. The free electrons' damping isn't calculated, but taken as 0.1 eV. The transitions between bands are smeared by 0.1 eV, and their lifetimes, which would smooth peaks and dips, are left out.", "A reflectance is a flat surface's at normal incidence, and the colour is that of its mirror reflection in daylight. They and ε are means over polarisations. The film is free-standing and has that mean ε, and the sunlight is AM1.5G. The sphere is far smaller than the wavelength, and a value for a range is a mean over photon energy.", "r²SCAN misplaces the f levels of La, so the transitions from or to them are unreliable.", "The lowest plasmon is taken as the first energy at which ε₁ rises through zero with an ε₂ under 2, or under 5 if that zero is sharp. The strongest peak of energy loss can lie far higher. Over 8 eV ε₁ often grazes zero, so the plasmon can be many eV wide, and another zero could have counted. Its energy hasn't been tested against measurement."], "values": {"unscreened_plasma_energy_of_free_electrons_eV": 2.32, "least_unscreened_plasma_energy_over_polarisations_eV": 1.8, "polarisation_of_plasmon_and_onset": "along a", "lowest_plasmon_eV": 12.62, "interband_onset_eV": null, "reflectance_percent": {"450 nm": 50, "550 nm": 50, "633 nm": 51, "650 nm": 52}, "permittivity_at_633_nm": {"ε1": 0.95, "ε2": 18}, "interband_ε2": {"0.5 eV": 43, "0.75 eV": 37, "1 eV": 28, "1.25 eV": 25, "1.5 eV": 21, "2 eV": 18, "3 eV": 12, "5 eV": 9.0}, "colour_CIELAB": {"L*": 76, "a*": 1, "b*": 0, "C*": 1}, "sunlight_absorbed_by_an_opaque_piece_percent": 47, "daylight_through_a_10_nm_film_percent": 27, "width_of_hyperbolic_range_eV": 0.0, "absorption_of_a_small_sphere_in_water_um2_per_um3": {"400 to 700 nm": 16, "700 to 1350 nm": 5.6}, "mean_interband_ε2_from_800_to_2500_nm": 30}, "structure": {"cell": {"a": 4.314, "b": 11.82, "c": 16.337}, "sites": [["La", "4c", 0, 0.0521, 0.25], ["La", "8f", 0, 0.351, 0.0931], ["Ga", "8f", 0, 0.3542, 0.6176], ["Al", "4c", 0, 0.774, 0.25], ["Al", "8f", 0, 0.0748, 0.0554]], "relaxed_in": "r²SCAN", "starting_structure": "a calculated one from the Alexandria database"}, "ground_state": {"method": "r²SCAN", "program": "dft", "energy_above_hull_meV_per_atom": 41, "magnetic_order": "none"}, "notes_on_the_results": {"notes": ["The free electrons' plasma energy is 2.32 eV (2.7 along a, 1.8 along b and 2.4 along c). The plasmon is given for light polarised along a, where the crystal conducts best. That polarisation's ε₁ first rises through zero at 0.46 eV, but with an ε₂ of 51 that is too damped to count as a plasmon. The lowest zero that is sharp, or has little loss, is the plasmon at 12.62 eV.", "For light polarised along a, the ε₂ of the transitions between bands is already over 1 at 0.3 eV, the lowest energy that is looked at, so no onset is given. A clear window, in which it stays under 1 just above the plasmon, is looked for only where the plasmon lies under 5 eV.", "At 633 nm, by axis, ε is 2.2 + 18i along a, 2.7 + 15i along b and −2.0 + 21i along c. Depending on the polarisation, it reflects 50% along a, 46% along b and 57% along c, a contrast of 10 points by the unrounded values.", "The absorption of a small sphere of it in water has no strong, clear peak between 0.5 and 5 eV, but rises to 58 μm² per μm³ by 5 eV. The sphere's plasmon needs ε₁ near −3.5 and a small ε₂.", "From 3.22 eV to 3.93 eV, ε₁ is negative for one polarisation and positive for another, and that is the widest of several such stretches. But to count as hyperbolic it has to be larger in size than ε₂ in both, and no such range is 0.05 eV wide. Within that stretch it comes nearest at 3.68 eV, where ε is −1.3 + 8.2i along a, 1.0 + 9.8i along b and 0.02 + 9.3i along c."]}, "run_times": {"this_property": ["r²SCAN single point with independent-particle optics (16 atoms, 160 k-points, 40-point k-mesh for the optics, 257 bands, k·p interpolation between the k-points): 64 s on 16 vCPUs (AMD EPYC)."]}}